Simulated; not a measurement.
{"material": "amorphous SiO₂/largely crystalline HfO₂ with an oxide layer of Tl, at 3.6×10¹⁴ cations/cm²", "family": "thinner and thicker dipole layers between amorphous silica and largely crystalline hafnia", "design": {"dopant": "Tl", "codopant": null, "share": 50, "cations": 4}, "added_cations_1e14_per_cm2": {"Tl": 3.63}, "method": "Learned potentials made this structure. NEP89 quenched the two films, and PET-MAD relaxed them, and then, with every mass set to 25 u, melted the middle of the stack at 5000 K, held it at 3200 K for 4.5 ps, cooled it to 1400 K in 9 ps and then to 100 K, and relaxed it. r²SCAN at 500 eV (PAW, Γ point, dipole correction) then relaxed it for up to 12 steps, towards 0.12 eV/Å. Atoms tagged 0 stayed where the potentials put them, and those tagged 2 moved as one body. The undoped stacks' and crystalline oxides' values were calculated beforehand in the DFT code, with the same PAW files. A threshold shift is the vacuum step of a blank, which is the same stack with a layer of HfO₂, less this stack's. The blank's layer has as many cations as this one. What HSE06 adds to the blank is taken from a blank with eight. No cell was tested for whether bonds still join the silica to the hafnia.", "check_against_measurements": "At this dose the method failed its check. With La, Al and Y, mean shifts from the blank were 0.165 V off, where predicting no shift gives 0.166, though the three came out in the measured order. From the stack with no layer, which wasn't the check's zero, they were 0.05 V off. The measured values were interpolated or scaled from other doses, and the other elements and quantities are unchecked at this one. No measured shift was compared for Tl.", "limits": "There is no silicon channel, gate metal or fixed charge, and the layer was put at the interface by hand. The potentials have no explicit long-range electrostatics. PET-MAD's energies favour large dipoles more than r²SCAN's do, so it probably exaggerates differences between layers. The slab's free faces can set its gap. The melt's height is fixed by an assumed volume for each oxide, which the added thickness mostly repeats.", "note": "This is one small glass. Its step scatters from glass to glass by 0.6 to 1.2 V, depending on the layer, so only the mean of many is a prediction. A state's shares are as the DFT code divides it among the atoms, and another division would give other shares.", "zero_of_the_shifts": "The blank only adds HfO₂ to HfO₂, which should shift nothing, yet its vacuum step lies 0.21 ± 0.05 V from that of the stack with no layer, for an unknown cause. So the zero of these shifts is unsure by about that much, and those from the blank were mostly more negative than the measured ones.", "threshold_shift_of_all_cells_V": {"mean": -0.675, "standard_error": 0.078, "cells": 127, "mean_from_the_stack_with_no_layer": -0.463}, "r2SCAN": {"vacuum_step_hafnia_less_silica_eV": -0.121, "slab_gap_eV": 3.466, "highest_filled_state_shares": {"O": 0.95, "Si": 0.0, "Hf": 0.05, "Tl": 0.0}, "lowest_empty_state_shares": {"O": 0.36, "Si": 0.02, "Hf": 0.07, "Tl": 0.55}, "threshold_shift_V": -1.281, "largest_force_left_eV_per_angstrom": 0.059, "dopants": {"Tl": {"effective_coordination_number": 3.26, "oxygen_bond_angstrom": 2.657, "share_of_its_oxygens_on_Si": 0.64, "share_of_its_oxygens_on_Hf": 0.45}}, "Si_O_Si_bridges": 46, "oxygens_on_one_Si": 4, "O_O_bonds": 0}, "structure_from_the_learned_potentials": {"cell_angstrom": [10.5, 10.5, 28.0], "elements": "O O O Si O Si Si Si Si O O O Si O O Si O O Si O Si O O Si O Si O Si O Si O O O O O Si O O Si O Si O O O O O O Si O O O O O O O Si O Si Si Si Si O Si O O O O O Si O O O O Hf O Hf Hf O O O O O O O O O Hf Hf O O O Hf O Hf O O O O Hf O Hf O O O Hf O Hf Hf O O O O Hf Hf Hf O Hf Hf O Hf O O O Hf Hf Hf O O O Hf O Hf O O O O O O O O Hf O O O O Tl Tl O Tl Tl", "tags": "101001111001011111000011000010001111110101010010000100011110101101010100221221221222211121211122222122112111212212211112111122121221112121111222111111", "positions_angstrom": [[2.887, 5.078, 10.256], [8.64, 5.703, 7.662], [2.274, 9.793, 9.277], [5.654, 4.928, 6.852], [6.681, 10.021, 8.962], [6.368, 1.105, 9.22], [2.582, 4.67, 13.473], [3.613, 6.23, 11.107], [1.577, 4.786, 9.362], [6.353, 4.644, 8.299], [8.553, 8.902, 7.544], [3.338, 3.225, 13.122], [1.719, 0.686, 8.643], [0.964, 2.442, 12.383], [8.919, 8.804, 12.791], [1.229, 1.071, 11.619], [5.412, 1.105, 10.55], [2.639, 0.64, 12.339], [2.967, 1.622, 6.074], [2.766, 3.223, 5.763], [8.082, 9.222, 9.041], [2.188, 3.916, 8.132], [7.334, 7.833, 9.688], [3.459, 1.61, 13.438], [8.873, 7.211, 5.515], [7.969, 4.474, 8.509], [9.904, 9.843, 5.503], [2.728, 4.519, 6.717], [1.034, 4.839, 12.866], [0.227, 0.651, 6.044], [0.451, 7.987, 6.885], [4.494, 1.259, 5.581], [9.175, 3.384, 12.026], [9.056, 9.799, 10.17], [8.133, 4.507, 10.098], [3.131, 8.441, 9.363], [1.333, 1.43, 10.029], [5.954, 8.591, 11.848], [8.563, 2.838, 6.121], [5.063, 1.189, 13.161], [8.208, 5.837, 6.091], [7.66, 1.987, 9.844], [2.876, 1.287, 7.668], [6.652, 2.94, 11.992], [8.455, 3.114, 7.735], [5.592, 3.574, 5.987], [3.469, 5.828, 12.675], [9.53, 8.482, 6.331], [0.432, 0.506, 7.66], [6.58, 5.996, 6.044], [1.726, 0.815, 5.382], [2.805, 7.628, 10.767], [4.114, 5.325, 6.978], [0.811, 6.047, 8.671], [7.326, 1.817, 5.706], [8.926, 10.049, 11.808], [7.61, 0.529, 12.135], [6.178, 1.348, 11.985], [5.835, 7.93, 10.388], [1.43, 6.865, 7.419], [7.924, 3.171, 10.999], [1.761, 5.754, 6.268], [0.255, 3.778, 11.897], [0.482, 4.111, 10.327], [8.563, 4.352, 5.436], [5.167, 6.418, 10.664], [5.712, 1.647, 7.82], [4.723, 8.628, 9.396], [5.797, 2.002, 6.249], [10.443, 0.18, 12.026], [2.737, 7.598, 8.049], [9.898, 2.016, 5.74], [8.211, 3.07, 20.805], [9.684, 10.069, 22.189], [1.556, 6.674, 16.986], [9.686, 3.07, 22.189], [1.847, 8.319, 21.086], [6.85, 8.311, 18.942], [0.48, 4.818, 22.557], [2.96, 6.569, 20.802], [6.842, 4.816, 18.944], [5.681, 6.571, 20.608], [8.539, 1.321, 22.618], [3.288, 4.82, 22.616], [8.209, 6.573, 20.805], [3.044, 1.237, 14.924], [5.394, 3.086, 18.428], [2.889, 8.314, 17.387], [0.48, 8.32, 22.56], [4.325, 8.312, 18.82], [5.68, 10.07, 20.608], [5.419, 10.074, 18.443], [4.303, 4.827, 18.626], [0.214, 6.57, 18.463], [0.434, 3.069, 20.601], [5.728, 1.319, 22.565], [2.962, 3.07, 20.801], [8.54, 8.322, 22.618], [4.434, 3.068, 22.192], [4.052, 6.652, 16.893], [7.097, 1.321, 21.093], [3.287, 1.32, 22.615], [1.591, 8.35, 18.967], [1.576, 10.008, 16.92], [7.099, 4.82, 21.092], [1.602, 3.043, 16.958], [5.419, 6.558, 18.451], [0.25, 10.09, 18.446], [0.431, 10.068, 20.602], [6.824, 3.081, 16.961], [0.432, 6.57, 20.603], [8.54, 4.822, 22.617], [8.11, 8.316, 17.377], [7.095, 8.321, 21.095], [1.849, 4.818, 21.086], [4.109, 3.138, 16.779], [2.815, 4.854, 17.098], [2.893, 1.324, 17.005], [6.83, 6.554, 16.977], [4.431, 10.069, 22.192], [9.274, 3.064, 16.946], [9.563, 1.296, 18.751], [1.585, 4.829, 18.863], [8.148, 4.823, 17.397], [1.848, 1.32, 21.085], [9.685, 6.57, 22.189], [6.855, 10.068, 17.0], [5.729, 4.819, 22.562], [9.579, 4.817, 18.773], [4.432, 6.568, 22.192], [5.683, 3.069, 20.607], [8.123, 1.314, 17.379], [6.838, 1.332, 18.939], [9.308, 10.063, 16.856], [3.287, 8.32, 22.614], [4.064, 9.953, 16.896], [0.479, 1.32, 22.557], [4.316, 1.336, 18.548], [9.576, 8.338, 18.739], [9.273, 6.57, 16.922], [0.264, 3.048, 18.445], [2.959, 10.07, 20.802], [8.208, 10.071, 20.805], [5.727, 8.32, 22.567], [1.597, 1.29, 18.861], [5.534, 4.147, 14.828], [7.619, 6.891, 12.808], [2.712, 4.932, 15.025], [4.331, 8.788, 13.602], [0.318, 9.129, 14.54]]}, "structure_after_r2SCAN": {"cell_angstrom": [10.5, 10.5, 28.0], "elements": "O O O Si O Si Si Si Si O O O Si O O Si O O Si O Si O O Si O Si O Si O Si O O O O O Si O O Si O Si O O O O O O Si O O O O O O O Si O Si Si Si Si O Si O O O O O Si O O O O Hf O Hf Hf O O O O O O O O O Hf Hf O O O Hf O Hf O O O O Hf O Hf O O O Hf O Hf Hf O O O O Hf Hf Hf O Hf Hf O Hf O O O Hf Hf Hf O O O Hf O Hf O O O O O O O O Hf O O O O Tl Tl O Tl Tl", "tags": "101001111001011111000011000010001111110101010010000100011110101101010100221221221222211121211122222122112111212212211112111122121221112121111222111111", "positions_angstrom": [[2.901, 5.093, 10.211], [8.64, 5.703, 7.662], [2.274, 9.797, 9.27], [5.654, 4.928, 6.852], [6.681, 10.021, 8.962], [6.388, 1.108, 9.209], [2.691, 4.623, 13.324], [3.657, 6.24, 11.033], [1.58, 4.786, 9.354], [6.353, 4.644, 8.299], [8.553, 8.902, 7.544], [3.417, 3.191, 12.889], [1.719, 0.686, 8.643], [0.968, 2.382, 12.383], [8.925, 8.753, 12.765], [1.248, 1.032, 11.584], [5.441, 1.111, 10.532], [2.71, 0.621, 12.18], [2.967, 1.622, 6.074], [2.766, 3.223, 5.763], [8.082, 9.222, 9.041], [2.188, 3.916, 8.132], [7.343, 7.829, 9.653], [3.519, 1.592, 13.277], [8.873, 7.211, 5.515], [7.969, 4.474, 8.509], [9.904, 9.843, 5.503], [2.728, 4.519, 6.717], [1.125, 4.805, 12.774], [0.227, 0.651, 6.044], [0.451, 7.987, 6.885], [4.494, 1.259, 5.581], [9.214, 3.372, 12.004], [9.076, 9.777, 10.154], [8.141, 4.504, 10.094], [3.144, 8.456, 9.347], [1.294, 1.44, 10.002], [5.948, 8.588, 11.798], [8.563, 2.838, 6.121], [5.121, 1.138, 13.108], [8.208, 5.837, 6.091], [7.693, 1.976, 9.82], [2.876, 1.287, 7.668], [6.702, 2.912, 11.972], [8.455, 3.114, 7.735], [5.592, 3.574, 5.987], [3.562, 5.823, 12.588], [9.53, 8.482, 6.331], [0.432, 0.506, 7.66], [6.58, 5.996, 6.044], [1.726, 0.815, 5.382], [2.839, 7.64, 10.743], [4.114, 5.325, 6.978], [0.811, 6.047, 8.671], [7.326, 1.817, 5.706], [8.97, 10.001, 11.798], [7.666, 0.504, 12.111], [6.24, 1.317, 11.953], [5.842, 7.941, 10.338], [1.43, 6.865, 7.419], [7.965, 3.154, 10.979], [1.761, 5.754, 6.268], [0.301, 3.731, 11.872], [0.502, 4.064, 10.298], [8.563, 4.352, 5.436], [5.195, 6.42, 10.554], [5.712, 1.647, 7.82], [4.734, 8.645, 9.343], [5.797, 2.002, 6.249], [10.495, 0.108, 12.002], [2.737, 7.598, 8.049], [9.898, 2.016, 5.74], [8.452, 3.046, 20.5], [9.926, 10.044, 21.885], [1.804, 6.657, 16.708], [9.928, 3.045, 21.885], [2.089, 8.294, 20.782], [7.087, 8.281, 18.628], [0.722, 4.793, 22.253], [3.202, 6.544, 20.497], [7.094, 4.791, 18.625], [5.923, 6.546, 20.303], [8.781, 1.296, 22.314], [3.53, 4.795, 22.311], [8.45, 6.548, 20.501], [3.06, 1.221, 14.735], [5.655, 3.051, 18.138], [3.145, 8.284, 17.118], [0.721, 8.295, 22.256], [4.569, 8.287, 18.532], [5.922, 10.045, 20.304], [5.672, 10.051, 18.146], [4.559, 4.798, 18.356], [0.449, 6.556, 18.167], [0.675, 3.044, 20.297], [5.97, 1.294, 22.26], [3.204, 3.045, 20.497], [8.781, 8.297, 22.314], [4.676, 3.044, 21.887], [4.305, 6.621, 16.608], [7.339, 1.296, 20.789], [3.528, 1.296, 22.31], [1.822, 8.318, 18.671], [1.816, 9.957, 16.648], [7.341, 4.796, 20.787], [1.84, 3.024, 16.73], [5.674, 6.531, 18.151], [0.476, 10.052, 18.155], [0.673, 10.044, 20.298], [7.067, 3.054, 16.641], [0.673, 6.545, 20.298], [8.782, 4.797, 22.313], [8.345, 8.29, 17.071], [7.337, 8.296, 20.79], [2.091, 4.793, 20.782], [4.345, 3.093, 16.52], [3.048, 4.821, 16.892], [3.104, 1.296, 16.8], [7.074, 6.531, 16.655], [4.673, 10.044, 21.888], [9.52, 3.045, 16.641], [9.793, 1.261, 18.428], [1.808, 4.82, 18.59], [8.4, 4.802, 17.082], [2.09, 1.295, 20.781], [9.926, 6.545, 21.885], [7.101, 10.04, 16.695], [5.97, 4.794, 22.258], [9.81, 4.804, 18.462], [4.674, 6.543, 21.888], [5.925, 3.044, 20.303], [8.366, 1.288, 17.052], [7.088, 1.31, 18.618], [9.561, 10.022, 16.527], [3.528, 8.295, 22.309], [4.313, 9.936, 16.606], [0.721, 1.296, 22.253], [4.562, 1.303, 18.293], [9.799, 8.315, 18.436], [9.529, 6.555, 16.604], [0.47, 3.027, 18.161], [3.201, 10.045, 20.498], [8.45, 10.046, 20.501], [5.969, 8.295, 22.262], [1.824, 1.248, 18.571], [5.708, 4.163, 14.648], [7.63, 6.852, 12.737], [2.871, 4.854, 14.859], [4.36, 8.795, 13.607], [0.522, 8.93, 14.475]]}, "run_times": ["melt and quench of 2 cells with the learned potential PET-MAD, 64 runs (150 atoms): 1,851 to 4,333 s each on 4 vCPUs (AMD EPYC, Intel Xeon).", "r²SCAN relaxation, 127 runs (150 atoms): 107 to 1,980 s each on 16 vCPUs (AMD EPYC, Intel Xeon).", "HSE06 single point, 4 runs (150 atoms): 478 to 861 s each on 16 vCPUs (AMD EPYC, Intel Xeon)."]}